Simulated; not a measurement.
{"formula": "Zn3Fe9(PO4)8", "space_group": "P-1", "property": "relaxed structure and formation energy", "method": {"name": "r²SCAN+U (U = 2.5 eV on Fe)", "program": "dft", "known_error": "On oxides and halides with a U in our tests, it missed measured formation enthalpies by 0.03 eV per atom and volumes by 1% on average. Its competing phases and elements may have used any of our builds. Put on one zero, their energies agreed within 0.13 meV per atom in nine of ten, but about one magnetic run in fifty ended in another state."}, "notes": ["A learned potential took the relaxation's first steps, and DFT finished it. No distortion of lower symmetry was looked for, except any that an order of spins or orbitals brings, so the crystal may be unstable against one.", "The hull is built from a list of measured and predicted phases of these elements, in the same method. Most of those were relaxed by a learned potential and then loosely by DFT, which in a few left the potential's cell as it was.", "The energies of the metals with a U, and of O₂, F₂ and Cl₂, each have a shift that is fitted to measured formation enthalpies.", "A label such as Zn1 counts that element's sites, in the structure's order.", "The formation energy is relative to hcp Zn, Fe's fitted energy, black P (measured enthalpies usually start from red P or else from white P, which lies higher) and O₂'s fitted energy.", "Our list of phases has no other structure of this formula, so none was compared.", "The relaxed crystal is itself among the listed phases, one from the Materials Project.", "In our tests on oxides, the gap in r²SCAN with a U missed measured ones by 0.5 eV on average, and was about as often too wide as too narrow.", "r²SCAN+U can choose the wrong magnetic order, or give one to a crystal that really has none."], "caution": "Some of these results are doubtful; see the notes after them.", "structure": {"cell": {"a": 6.041, "b": 9.523, "c": 10.443, "alpha": 89.88, "beta": 89.14, "gamma": 89.81}, "sites": [["Zn", "1a", 0, 0, 0], ["Zn", "2i", -0.0006, 0.7499, 0.5003], ["Fe", "1c", 0, 0.5, 0], ["Fe", "2i", 0.2616, 0.2599, 0.7818], ["Fe", "2i", 0.265, 0.491, 0.2822], ["Fe", "2i", 0.2648, 0.9895, 0.283], ["Fe", "2i", 0.2654, 0.7607, 0.7817], ["P", "2i", 0.2372, 0.0352, 0.5987], ["P", "2i", 0.2367, 0.2134, 0.0994], ["P", "2i", 0.2372, 0.5353, 0.599], ["P", "2i", 0.2412, 0.7172, 0.0998], ["O", "2i", 0.0265, 0.6094, 0.6607], ["O", "2i", 0.0267, 0.1097, 0.6599], ["O", "2i", 0.0269, 0.1397, 0.1615], ["O", "2i", 0.0325, 0.6436, 0.1629], ["O", "2i", 0.2189, 0.3739, 0.1024], ["O", "2i", 0.2235, 0.8774, 0.1033], ["O", "2i", 0.2209, 0.3751, 0.6021], ["O", "2i", 0.2207, 0.8749, 0.602], ["O", "2i", 0.2463, 0.0949, 0.4616], ["O", "2i", 0.2458, 0.595, 0.4619], ["O", "2i", 0.2443, 0.1548, 0.9622], ["O", "2i", 0.2484, 0.6594, 0.9626], ["O", "2i", 0.4278, 0.5891, 0.6814], ["O", "2i", 0.4273, 0.0889, 0.6813], ["O", "2i", 0.428, 0.1601, 0.1817], ["O", "2i", 0.4326, 0.6615, 0.1811]], "relaxed_in": "r²SCAN+U (U = 2.5 eV on Fe)", "before_relaxation": {"source": "a calculated one from the Materials Project", "space_group": "P-1", "cell": {"a": 6.128, "b": 9.66, "c": 10.571, "alpha": 89.75, "beta": 89.82, "gamma": 89.81}, "sites": [["Zn", "1a", 0, 0, 0], ["Zn", "2i", 0.0003, 0.75, 0.5], ["Fe", "1c", 0, 0.5, 0], ["Fe", "2i", 0.2635, 0.258, 0.7827], ["Fe", "2i", 0.2644, 0.4911, 0.2827], ["Fe", "2i", 0.2639, 0.9902, 0.2829], ["Fe", "2i", 0.2647, 0.7593, 0.7826], ["P", "2i", 0.2378, 0.0349, 0.5992], ["P", "2i", 0.2381, 0.2141, 0.0997], ["P", "2i", 0.2376, 0.5351, 0.5997], ["P", "2i", 0.2383, 0.7157, 0.0999], ["O", "2i", 0.0279, 0.6095, 0.6595], ["O", "2i", 0.0286, 0.1097, 0.6591], ["O", "2i", 0.0289, 0.14, 0.1598], ["O", "2i", 0.0296, 0.6421, 0.1602], ["O", "2i", 0.2216, 0.3735, 0.1041], ["O", "2i", 0.2223, 0.8756, 0.1047], ["O", "2i", 0.223, 0.3754, 0.6049], ["O", "2i", 0.2225, 0.8755, 0.6046], ["O", "2i", 0.2453, 0.0927, 0.4619], ["O", "2i", 0.2451, 0.5927, 0.4623], ["O", "2i", 0.2459, 0.1577, 0.9623], ["O", "2i", 0.2464, 0.6596, 0.9628], ["O", "2i", 0.4271, 0.5902, 0.6819], ["O", "2i", 0.4276, 0.0901, 0.6812], ["O", "2i", 0.428, 0.159, 0.1821], ["O", "2i", 0.4282, 0.6596, 0.182]]}}, "values": {"formation_energy_eV_per_atom": -2.167, "energy_above_hull_meV_per_atom": 6, "band_gap_eV": 3.08, "density_g_per_cm3": 4.03, "volume_Å3_per_atom": 11.55, "magnetic_order": "ferrimagnetic", "kind_of_order_is_decided_in_this_method": false, "net_moment_μB_per_formula_unit": 4.0, "dimensions_of_bonding": 3, "is_polar": false, "nearest_neighbours_Å": {"P–O": 1.53, "Fe–O": 2.04, "Zn–O": 2.09}, "neighbours": {"Zn1 and Zn2": "6 O at 2.09 to 2.16 Å [ZnO₆ octahedron, angles 70 to 110°]", "Fe1, Fe2, Fe3, Fe4 and Fe5": "6 O at 2.04 to 2.42 Å", "P1, P2, P3 and P4": "4 O at 1.53 to 1.58 Å", "O1, O2 and O3": "1 P at 1.58 Å, 2 Fe (1 at 2.08 to 2.09 and 1 at 2.40 to 2.42 Å) and 1 Zn at 2.15 to 2.16 Å", "O4": "1 P at 1.58 Å and 3 Fe (1 at 2.07, 1 at 2.20 and 1 at 2.38 Å)", "O5, O12, O13, O14, O15 and O16": "1 P at 1.53 to 1.54 Å and 2 Fe at 2.04 to 2.21 Å", "O6, O7, O8, O9, O10 and O11": "1 P at 1.53 to 1.54 Å, 1 Zn at 2.09 to 2.13 Å and 1 Fe at 2.12 to 2.19 Å"}, "shortest_distances_of_other_pairs_Å": {"Zn–Fe": 3.36, "Fe–Fe": 3.38}, "lowest_mixture_of_other_formulas": [{"formula": "Fe3(PO4)2", "space_group": "P2_1/c", "share_of_atoms": 0.75, "formation_energy_eV_per_atom": -2.156, "structure_is_from": "the Materials Project"}, {"formula": "Zn3(PO4)2", "space_group": "C2/c", "share_of_atoms": 0.25, "formation_energy_eV_per_atom": -2.224, "structure_is_from": "the Materials Project"}], "energy_above_that_mixture_meV_per_atom": 6}, "notes_on_the_results": {"notes": ["Through its 6 O, each Zn shares edges with 2 Fe and 2 P, and corners with 4 Fe and 2 P. Through its 6 O, each Fe shares edges with 0 to 1 Zn, 0 to 2 Fe and 1 to 2 P, and corners with 0 to 2 Zn, 4 to 5 Fe (Fe–O–Fe 114 to 129°) and 2 to 4 P. Through their 4 O, P1 and P3 each share edges with 1 Zn and 1 Fe, and corners with 1 Zn and 4 Fe. Through its 4 O, P2 shares edges with 1 Zn and 1 Fe, and corners with 5 Fe. Through its 4 O, P4 shares edges with 2 Fe, and corners with 1 Zn and 4 Fe.", "The magnetic order is undecided, since most of the net moment is that of Fe spins, alone or in chains or layers, on which the other spins' couplings largely cancel, and no order was obtained that differs only in that these alternate.", "Occupations of the d shells' natural orbitals, out of 1 for each spin, with U = 2.5 eV on Fe: Fe1, majority 1.00 × 4, 0.99 and minority 0.98, 0.11, 0.08, 0.03 × 2; Fe2, majority 1.00 × 3, 0.99 × 2 and minority 0.99, 0.09, 0.08, 0.04, 0.03; Fe3, majority 1.00 × 3, 0.99 × 2 and minority 0.99, 0.09, 0.08, 0.04, 0.03; Fe4, majority 1.00 × 3, 0.99 × 2 and minority 0.99, 0.09, 0.08, 0.04, 0.03. Other sites are left out.", "The electrons with a U may settle in several states, and this is the lowest that a search found in this cell.", "Whether the band gap is direct is left open, since the calculated cell is nearly 2 copies of a smaller one, whose bands it folds together."]}, "run_times": {"relaxation_and_ground_state": ["The learned potential PET-OMat, first guess at the structure, which DFT may not use (52 atoms): 20 s on 4 vCPUs (Intel Xeon).", "r²SCAN+U single point, 46 runs (spin-polarised): from 15 s (52 atoms, 12 k-points, light settings) to 4.1 min (52 atoms, 64 k-points) on 16 vCPUs, summing to 30 min.", "r²SCAN+U single point, 20 runs: from 17 s (52 atoms, 12 k-points, light settings) to 2.1 min (52 atoms, 12 k-points, spin-polarised, light settings) on 4 vCPUs, summing to 20 min.", "r²SCAN+U single point, 3 runs (104 atoms, 6 k-points, spin-polarised, light settings): 4 s each on one H100 GPU, summing to 12 s.", "r²SCAN+U search for the lowest filling of the orbitals, 2 runs (52 atoms, 4 k-points, spin-polarised, light settings): 1.9 to 9.1 min each on 4 vCPUs (Intel Xeon).", "r²SCAN+U relaxation (52 atoms, 18 k-points, spin-polarised, 6 steps): 6 s on one H100 GPU.", "r²SCAN+U single point with band energies, 2 runs (52 atoms, 64 k-points, spin-polarised): 4.3 min (bands at 29 k-points) and 4.5 min (bands at 95 k-points) on 16 vCPUs.", "Together these used 12 vCPU-hours and 18 s of an H100."]}}